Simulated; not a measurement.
{"formula": "Ba2CoTeO6", "space_group": "Fm-3m", "property": "band gap", "method": {"name": "HSE06, without phonons or spin–orbit coupling, but for the values that name the coupling", "program": "dft", "known_error": "In our tests on 44 magnetic insulators of 3d metals, HSE06 missed the measured gap, mostly an edge of absorption, by 0.7 eV on average, and was usually too wide."}, "notes": ["Whether the gap is direct is judged in the zone of the magnetic cell, which is twice as large as the crystal's primitive cell and folds its bands.", "Excitations within a partly filled d shell can absorb light far below this gap.", "That is with the moments along c, and is only an estimate, since a magnet's band edges may be other states in the two methods.", "The remaining notes are on the crystal's structure and ground state.", "r²SCAN+U can choose the wrong magnetic order, or give one to a crystal that really has none."], "structure": {"cell": {"a": 8.155}, "sites": [["Ba", "8c", 0.25, 0.25, 0.25], ["Co", "4a", 0, 0, 0], ["Te", "4b", 0.5, 0.5, 0.5], ["O", "24e", 0.2622, 0, 0]], "relaxed_in": "r²SCAN+U (U = 2.3 eV on Co)", "starting_structure": "a calculated one from the Alexandria database"}, "values": {"band_gap_eV": 2.91, "gap_type": "indirect", "least_direct_gap_eV": 3.02, "band_gap_with_spin_orbit_eV": 2.92, "sizes_of_the_largest_moments_within_atomic_spheres_μB": {"Co": 2.65}}, "ground_state": {"method": "r²SCAN+U", "program": "dft", "energy_above_hull_meV_per_atom": 0, "band_gap_eV": 2.09, "band_gap_with_spin_orbit_eV": 2.1, "magnetic_order": "antiferromagnetic"}, "notes_on_the_results": {"notes": ["The gap with spin–orbit coupling is HSE06's, plus the 0.01 eV that the coupling adds to the gap in r²SCAN+U on this structure."]}, "run_times": {"this_property": ["HSE06 single point with band energies (20 atoms, 36 k-points, bands at 6 k-points, spin-polarised): 68 s on 16 vCPUs (AMD EPYC)."]}}